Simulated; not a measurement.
{"formula": "Ga2Al2As2O9", "space_group": "Pbam", "property": "point defect", "of": {"defect": "Al vacancy"}, "method": {"name": "r²SCAN supercell at one k-point, searched from several starting structures in PBEsol, corrected for its size, and set against HSE06's band edges", "program": "VASP 6.6.1, with our DFT code for the band edges and the permittivity, and pydefect 0.10.1 for the correction"}, "notes": ["Charges from +3 to −3 were calculated, in a supercell of 60 atoms whose images lie 9.6 Å apart. There, at one mean-value k-point, away from Γ, VASP relaxed 57 defect structures with PBEsol, and then, with r²SCAN, the best at each charge that the defect held. A relaxation stops, often at its first step in the second functional, once it is predicted to gain under 4 meV more in the first or 8 meV in the second, and that gain is counted. One that runs out of steps may have up to 50 meV left. The size correction (after Kumagai and Oba) uses a static permittivity of 10.0 to 11.3 by axis.", "Only the nearest neighbours are listed, so longer bonds may be left out.", "The remaining notes are on the crystal's structure and ground state.", "The gap in r²SCAN is typically 20 to 30% too narrow, by our tests."], "caution": "Some of these results are doubtful; see the notes after them.", "structure": {"cell": {"a": 7.787, "b": 7.935, "c": 5.645}, "sites": [["Ga", "4g", 0.1559, 0.3376, 0], ["Al", "4e", 0, 0, 0.245], ["As", "4h", 0.1892, 0.6851, 0.5], ["O", "2c", 0, 0.5, 0], ["O", "4g", 0.1177, 0.8988, 0], ["O", "4h", 0.1354, 0.9082, 0.5], ["O", "8i", 0.1501, 0.1942, 0.2664]], "relaxed_in": "r²SCAN", "starting_structure": "a guess, made by putting other elements into another crystal's structure, and relaxing or resizing it with learned potentials"}, "values": {"stable_charges": null, "transition_levels": null, "formation_energy_with_fermi_level_at_valence_band_top_eV": null, "formation_energy_with_fermi_level_in_mid_gap_eV": null}, "ground_state": {"method": "r²SCAN", "program": "our DFT code", "energy_above_hull_meV_per_atom": 0, "magnetic_order": "none"}, "notes_on_the_results": {"notes": ["The band edges are HSE06's, by our DFT code, 5.0 eV apart. Aligned by the mean electrostatic potential, HSE06's valence-band top lies 0.58 eV below r²SCAN's, and its conduction-band bottom 0.35 eV above r²SCAN's, whose gap is 4.07 eV with the supercell's settings. Unless it is said below, a deep level stays put while those edges move, so its depth changes by that edge's shift.", "The defect's levels aren't settled, since at a charge of +3, +2 and +1 the whole cell rearranged. Started from the same rearrangement, the perfect supercell gains nothing that matters in PBEsol, so the rearrangement is the defect's own, and reaches too far for this cell.", "The study goes on without counting those runs of the defect, so none of the numbers below is settled. As the Fermi level rises through the gap, the defect's charge goes from +2 to −2, then −3. (+2/−2) isn't settled: at a charge of +1, a state that holds its electron may be missing. The charge of +2 may not be stable at all, since the state at a charge of −1 may lie lower. (−2/−3) lies 2.39 eV above the valence-band top and 2.61 eV below the conduction-band bottom: its hole traps itself on a single O (one with 1 Al and 1 Ga neighbours). That comes from the closed shell's own orbital, counted from the band edge, which avoids the self-interaction that spreads such a carrier. This level moves with that edge, so HSE06's shift is no part of its depth.", "At a charge of −3, its 6 nearest O (at first 1.84 to 1.94 Å away) move by 0.1 to 0.3 Å outwards. At a charge of +2, with one unpaired electron and 60% of the atoms' spin on one O, one O atom nearby moves 1.3 Å towards the site, and then has 1 O at 1.38 Å, while one other O atom moves 0.9 Å. At a charge of −2 the defect has the trapped hole. 80% of its orbital is on one O. The O's bond to Al, of 1.78 Å, lengthens by 0.06 Å, and its bond to Ga, of 1.80 Å, lengthens by 0.07 Å. The angle between those two bonds opens from 123° to 136°.", "Formation energy, not settled: 3.18 eV with the Fermi level in mid-gap (5.66 eV at the valence-band top and −4.32 eV at the conduction-band bottom), under the conditions of growth that favour the defect most, with a chemical potential, counted from the element at 0 K, of −6.03 eV for Al, in equilibrium with solid Ga₂O₃ from the Materials Project, solid As₂O₃ from the Materials Project and solid AlAsO₄ from the Materials Project. Under the conditions that favour it least, it costs 0.99 eV more. Where the energy is below zero, the defect would form until it had moved the Fermi level.", "At a charge of −2 the defect can capture an electron from the conduction-band bottom, which frees 2.61 eV. Its luminescence isn't settled, since its levels aren't, so these numbers are only for information. The atoms then move, by 3.8 amu^½ Å in mass-weighted distance, and give 1.26 eV to phonons, so the emission peaks at 1.34 eV. Of that relaxation, 0.44 eV is the correction for the cell's size, mostly for the ions' polarisation beyond it. The motion and its forces are only those within the cell. By the forces that set off that motion, the phonons' mean energy is 60 meV, and so the Huang–Rhys factor is 21. That makes the band 0.65 eV wide at half its height in the cold, and 0.71 eV at 300 K. The two states' parabolas cross 0.36 eV up, which is the classical barrier to capture without light. Any error in HSE06's gap passes into these energies.", "At a charge of +3, +2 and +1 at least one starting structure didn't settle, or rearranged the whole cell, and is left out. At a charge of −1 or above, the vacancy's holes can bond the anions around it in many ways. So further starting structures brought those anions together, or moved one towards the empty site. The most promising new structures, if any, were also relaxed in r²SCAN, and count where it finds them clearly lower. A still lower one isn't ruled out.", "These further numbers aren't settled. States at a charge of +3, +2 and +1 aren't counted, since the whole cell rearranged. States at a charge of +1, 0 and −1 aren't counted, since this method can't put a further, loosely held hole on the same footing as the trapped first one. If they are counted, then by r²SCAN's own states, at +3, +2, +1, 0, −1, −2 and −3, without the trapped one, (+2/0) lies 0.30 eV above the valence-band top, the metastable (+2/+1) lies 0.36 eV above the valence-band top, (0/−1) lies 1.43 eV above the valence-band top, (−1/−2) lies 1.47 eV above the valence-band top, the uncounted state at a charge of +3 misses being stable by 0.36 eV and the uncounted state at a charge of +1 misses being stable by 0.96 eV."], "on_the_method": {"known_error": "This sort of defect wasn't checked systematically, but donors' levels deeper than 0.1 eV were 0.4 eV from measured ones on average, and anion vacancies' 0.6 eV; formation energies were 0.5 eV off for Schottky and Frenkel pairs, nearly all in halides, and a like calculation of neutral oxygen vacancies was 0.8 eV off."}}, "run_times": {"this_property": ["Our DFT code, r²SCAN single point (30 atoms, 24 k-points): 20 s on 4 vCPUs (Intel Xeon).", "Our DFT code, HSE06 single point with band energies (30 atoms, 16 k-points, bands at 2 k-points): 2.4 min on 16 vCPUs (Intel Xeon).", "Our DFT code, r²SCAN single point with band energies (30 atoms, 54 k-points, bands at 4 k-points): 34 s on 4 vCPUs (Intel Xeon).", "Our DFT code, r²SCAN DFPT Γ-point phonons, permittivity and Born charges with their ground state (30 atoms, 24 k-points, further k-points of its own for the field's response): 80 s on 16 vCPUs (Intel Xeon).", "pydefect, finite-size charge corrections, 74 runs: 2 to 4 s each on 4 vCPUs, summing to 2.7 min.", "Its runs, timed or not, include those on the perfect crystal, and any on an element, but not those behind its hull of competing phases."]}}